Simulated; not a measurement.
{"formula": "Ti3Al5", "space_group": "P4/mmm", "property": "electric field gradients and quadrupole couplings", "method": {"name": "r²SCAN", "program": "dft", "known_error": "In our tests on 74 crystals, none a known magnet or with a U, 83 quadrupole couplings lay typically 10% from the measured ones, but small ones can be far off, and in four salts with nearly degenerate d orbitals Fe's Mössbauer splittings were mostly 1.6 to 3 times too large."}, "notes": ["The gradients are for atoms at rest. Vzz is the tensor's principal value of largest size. A coupling is the size of eQVzz/h, for the isotope's tabulated quadrupole moment Q (Stone, IAEA, INDC(NDS)-0833, 2021). A site's number counts its element's sites in the structure's order.", "The gradients are those of the magnetic state, whose order, uneven filling of the orbitals or slight distortion can give a site a gradient or an asymmetry that the structure's symmetry forbids. Where it makes a site's atoms differ, the largest is given. An NQR line leaves out the hyperfine field of that order, which would split it."], "caution": "Some of these results are doubtful; see the notes after them.", "values": {"sites": {"Ti1": {"Vzz_1e21_V_per_m2": 2.61, "asymmetry": 0.0, "isotope": "49Ti", "quadrupole_coupling_size_MHz": 15.6, "highest_NQR_line_MHz": 3.34}, "Ti2": {"Vzz_1e21_V_per_m2": -0.77, "asymmetry": 0.0, "isotope": "49Ti", "quadrupole_coupling_size_MHz": 4.57, "highest_NQR_line_MHz": 0.98}, "Ti3": {"Vzz_1e21_V_per_m2": 0.43, "asymmetry": 0.0, "isotope": "49Ti", "quadrupole_coupling_size_MHz": 2.56, "highest_NQR_line_MHz": 0.549}, "Al1": {"Vzz_1e21_V_per_m2": 2.68, "asymmetry": 0.0, "Vzz_axis": "along c", "isotope": "27Al", "quadrupole_coupling_size_MHz": 9.51, "highest_NQR_line_MHz": 2.85}, "Al2": {"Vzz_1e21_V_per_m2": -1.67, "asymmetry": 0.46, "Vzz_axis": "along c", "isotope": "27Al", "quadrupole_coupling_size_MHz": 5.92, "highest_NQR_line_MHz": 1.71}}}, "structure": {"cell": {"a": 3.9, "c": 8.324}, "sites": [["Ti", "1a", 0, 0, 0], ["Ti", "1b", 0, 0, 0.5], ["Ti", "1c", 0.5, 0.5, 0], ["Al", "1d", 0.5, 0.5, 0.5], ["Al", "4i", 0, 0.5, 0.2489]], "relaxed_in": "r²SCAN", "starting_structure": "a calculated one from the Alexandria database"}, "ground_state": {"method": "r²SCAN", "program": "dft", "energy_above_hull_meV_per_atom": 31, "magnetic_order": "antiferromagnetic"}, "notes_on_the_results": {"notes": ["By Löwdin's projections, Al1's p orbital along the axis of Vzz holds 0.60 electrons, and the two across it 0.79 each on average; Al2's p orbital along the axis of Vzz holds 0.91 electrons, and the two across it 0.75 each on average. These counts move charge from anions to cations, so they compare only between sites with like neighbours, and to about 0.03 electron. In our tests an imbalance of under 0.2 electron followed the gradient poorly.", "At Ti1, Ti2 and Ti3, a coarser mesh of k-points may change the gradient by up to a quarter, or by 0.04 × 10²¹ V/m² where it is small.", "The remaining notes are on the crystal's structure and ground state.", "Another structure of this formula, one from Alexandria in space group I4/mmm, lies 23 meV per atom below the crystal.", "DFT often gives a metal weak moments that the real one lacks, so this one's may not be real."]}, "run_times": {"this_property": ["r²SCAN single point with electric field gradients, 2 runs (16 atoms, spin-polarised): 26 s (392 k-points) and 61 s (800 k-points) on 16 vCPUs (Intel Xeon).", "r²SCAN single point (16 atoms, 400 k-points, spin-polarised): 44 s on 16 vCPUs (Intel Xeon).", "Together these used 35 vCPU-minutes."]}}